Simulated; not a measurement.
{"formula": "PdPt4Zn", "space_group": "P-1", "property": "orbital make-up of the electronic states", "method": {"name": "r²SCAN, with Löwdin's projections of the states", "program": "our DFT code", "known_error": "In our tests on 61 crystals, our DFT code and VASP agreed within 0.05 eV on a centre and 1 point on a share nine times in ten, but another choice of orbitals often changes a share by 10 to 60% of itself, and typically moves a centre by 0.1 eV, or by 0.3 for an early metal's d and 0.7 for a metal's p."}, "notes": ["Our DFT code projects the states on free atoms' orbitals, made orthogonal by Löwdin's method, and our own script averages over energy, so counts and shares are approximate.", "A shell's centre is the mean energy of the middle 80% of its filled states, over all its element's atoms, and its marks are the means around their 10% and 90% points. Its count includes its share of the bonds, so a formally empty shell has one too.", "In our tests against measurement (in arXiv:1505.05245 and arXiv:2007.11150), r²SCAN put the d states of Zn and Cd 1.6 to 3.2 eV too high.", "Energies are from the Fermi level, and states are counted down to −12 eV, or −17 for Zn 3d. A shell may have gaps between its marks, so its centre is a mean and needn't be a level. Weight in a distant band can pull a mark far out, and the centre too.", "Densities of states are of both spins, and are converged to about 5%, except beside narrow peaks and in dips. Those at the Fermi level are averaged over about 0.1 eV, so beside a steep edge they take in its tail.", "The rest of the states lies in shells that aren't named, such as most elements' outer s, or in no orbital, as between the atoms. Most metals' empty p shells aren't projected on, so their neighbours' counts and shares take in part of that weight.", "These states are calculated without spin–orbit coupling, which would split Pt 5d."], "structure": {"cell": {"a": 4.765, "b": 4.812, "c": 8.289, "alpha": 90.56, "beta": 106.62, "gamma": 99.69}, "sites": [["Pd", "2i", 0.2497, 0.1237, 0.4575], ["Pt", "2i", 0.237, 0.6219, 0.2813], ["Pt", "2i", 0.2481, 0.1309, 0.1232], ["Pt", "2i", 0.252, 0.6235, 0.6278], ["Pt", "2i", 0.2629, 0.1359, 0.7979], ["Zn", "2i", 0.2503, 0.6346, 0.9552]], "relaxed_in": "r²SCAN", "starting_structure": "a calculated one from the Alexandria database"}, "values": {"filled_shells": {"Pd 4d": {"electrons_per_atom": 9.3, "centre_eV": -2.78, "lower_mark_eV": -5.3, "upper_mark_eV": -0.6}, "Pt 5d": {"electrons_per_atom": 9.0, "centre_eV": -3.23, "lower_mark_eV": -5.8, "upper_mark_eV": -0.7}, "Zn 3d": {"electrons_per_atom": 10.0, "centre_eV": -7.27, "lower_mark_eV": -7.6, "upper_mark_eV": -6.0}}, "states_at_the_fermi_level_per_eV_per_atom": 1.02, "mean_states_per_eV_per_atom_in_ranges_from_the_fermi_level": {"−1.5 to 0 eV": 1.22, "−0.3 to 0 eV": 1.16, "0 to 0.3 eV": 0.86, "0 to 1.5 eV": 0.44}, "shares_at_the_fermi_level_percent": {"Pt 5d": 75, "Pd 4d": 16, "the rest": 8}, "states_at_the_fermi_level_per_eV_per_atom_of_its_element": {"Pd 4d": 1.0, "Pt 5d": 1.16, "Zn 3d": 0.014}}, "ground_state": {"method": "r²SCAN", "program": "our DFT code", "energy_above_hull_meV_per_atom": 56, "magnetic_order": "none"}, "notes_on_the_results": {"notes": ["Within 1.5 eV of the Fermi level the density of states, per eV and atom and averaged over about 0.1 eV, is highest (1.34) at −0.50 eV. Within 1.5 eV of the Fermi level it is lowest (0.26) at the upper end of that range."]}, "run_times": {"this_property": ["Our DFT code, r²SCAN single point with density of states (12 atoms, 320 k-points, 1,890-point k-mesh for the density of states): 2.9 min on 16 vCPUs (Intel Xeon)."]}}